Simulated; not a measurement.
{"subject": "A step of wet etching: the Si–Si bond of SiF₃–Si(GeH₃)₃, attacked in water by peracetic acid, as an oxidant, with 3 further water molecules", "context": "The cluster is a free molecule that stands for one site of SiGe, with no lattice to hold it. The etchant is met in mixtures of HF, H₂O₂ and acetic acid. Clusters and etchants are crossed systematically, so this needn't be a workable etch, and one step's rate isn't a film's etch rate.", "cluster_smiles": "F[Si:1](F)(F)[Si:2]([GeH3])([GeH3])[GeH3]", "etchant_smiles": "[OH:3][O:4]C(C)=O", "numbered_atoms": "1 is the centre, 2 leaves it, and 3 or an atom like it attacks, and parts from 4. Protons on N, O, S and halogens are free to move, so the names are of the starting forms.", "total_charge": 0, "method": {"search": "A learned potential (OrbMol-v2), with a correction for the solvent that we fitted to DFT, searched at random for the complexes, intermediates and saddles, with protons passing directly or by way of the other molecules. It kept only paths on which the named etchant breaks the named bond, though a water may bind the centre too, and which leave the cluster's other bonds whole. So an attack by another of the molecules, on another bond or on a capping group may be faster. Most of that search ran on a quicker network that we taught to copy the potential, which then refined the lowest. All structures are closed shells, so no path by way of radicals, or of the solid's own electrons and holes, was searched.", "structures_and_vibrations": "B3LYP-D4 in PySCF, in a C-PCM continuum of water with SMD's radii (but at least 2 Å for metals), then converged the lowest candidates, followed each saddle downhill to both its ends by relaxations in short steps, and gave the vibrations, by differences of its forces. Its basis is def2-SVP on H to F, and def2-TZVP on heavier atoms without the main groups' f functions, with diffuse functions on N, chalcogens and halogens. Every structure, vibration and energy here is from DFT or beyond. ", "energies": "Final energies are single points by PySCF, in the def2-TZVPD basis with density fitting, in SMD's continuum of water at 25 °C, with SMD18's radii for Br and I and at least 2 Å for each metal. Elements past Kr have def2's scalar-relativistic core potentials, and there is no other relativity, no spin–orbit coupling and no counterpoise correction. The second continuum is C-PCM, with 1.2 times the van der Waals radii (1.32 Å for H, and at least 2.4 Å for metals) and no surface tensions. The values in a vacuum are on the same structures. There most ions with two or more negative charges don't bind their last electrons, which only the basis holds in. CCSD(T) is a composite estimate of its basis limit in a vacuum, with ωB97M-V's solvation energy added: Hartree–Fock in quadruple zeta, MP2's correlation extrapolated from triple and quadruple zeta (both by PySCF), and Psi4's DLPNO-CCSD(T) less its local MP2 in triple zeta, with its normal cut-offs, but for a tight one on pairs and looser ones on triples. The bases are jun-cc-pV(n+d)Z for H, B to F and Al to Cl, cc-pwCVnZ for the d block, and aug-cc-pwCVnZ less its highest diffuse shell for the heavier p block, with core potentials from Cu on. The d block's outer cores and the heavier p block's d shells are correlated, and other cores are frozen. On 14 small reactions of ours, the local approximation was 0.014 eV (0.6% of their mean size) from canonical CCSD(T) on average, and at most 0.04 eV (3%), and bound every complex a little too weakly.", "charges_and_bond_orders": "Charges, Wiberg's bond orders (both in intrinsic atomic orbitals) and frontier levels are ωB97M-V's in SMD. Atoms are numbered by their lines in that point's own structure, and angles are in degrees.", "free_energies": "A free energy adds to each method's energy the zero-point and thermal terms of a rigid rotor and harmonic oscillator, with Grimme's free-rotor entropy for soft modes, at 1 mol/L. Each state is the lowest arrangement that was found for it, with no symmetry number or entropy of conformers, so values are for one bond. Changes of conformer and of hydrogen bonds, the moves of protons away from an intermediate's centre or within the reactants' and products' complexes, and a metal's uptake of water are all taken to be fast.", "barriers_and_rates": "The barrier is the largest rise in free energy along the path, from the separate reactants, their complex, or any intermediate that is reached before that rise's top. B3LYP-D4, with estimated thermal terms, judges which minima off the path are so reached. But where such a minimum seemed deep enough to raise the barrier, and its way in lay within about 30 kJ/mol of that top, ωB97M-V at 25 °C settles it for all methods. Every method's barrier is along the path that is lowest by ωB97M-V, which needn't be its own lowest. Rates are Eyring's, with no tunnelling or recrossing. The continuum is that of pure water at 25 °C at every temperature, which is a rough stand-in for a hot or concentrated bath, and its own entropy is counted in the energy. Bringing molecules together costs a gas's entropy here, so a barrier from the separate reactants probably grows too fast with temperature, by roughly 15 kJ/mol in 100 K, and these rates give no reliable activation energy."}, "known_errors": "These calculations missed their check against measurements, in every method. On 31 measured rates of molecules in water, ωB97M-V's barriers are 13 kJ/mol (17%) off on average, which is over a hundredfold in rate. It orders 49 of 53 clearly different pairs of molecules' rates rightly, but its differences are about as far off as the measured ones are large. Against 19 etch rates of Si, Ge and their compounds, each taken as one site's barrier, it's 27 kJ/mol (30%) off, and orders only 16 of 21 clear pairs rightly, so it doesn't predict selectivities. Its 22 activation energies are 30 kJ/mol (51%) too low on average. No molecule tested an oxidation, fluoride's attack on Si, or any bond of Si or Ge but Si–O, and nothing tested HfO₂, ZrO₂, a low-k film or any III–V compound but AlN. For Si–Si and Si–H bonds, ωB97M-V's barriers are 4 kJ/mol (5%) off on average against five etch rates of silicon, in baths with no oxidant. In our oxidations by peroxides, ωB97M-V is on average 14 kJ/mol (about 12% of the barrier) above CCSD(T) at 100 highest saddles whose O–O is over 1.7 Å, by up to 49, but on average level with it at 292 shorter ones. So a barrier with a long O–O is probably too high, and its choice between two mechanisms with unlike O–O lengths is unreliable. The products' complex is the lowest oxidised form that was found, which may lie further steps beyond the last saddle. In our own tests, three new searches in place of the one, with an earlier and less thorough way of following them up, moved 102 barriers by 4 kJ/mol (6%) on average, 13 of them by over 10, and by at most 26. Converging and vibrating the structures again in a triple-zeta basis on every atom moved 21 smaller cases' barriers by 1.2 kJ/mol (1.4%) on average, and by at most 4. The forces leave out the grid's response. Adding it, on a finer grid, moved 34 structures' free energies by 0.3 kJ/mol on average (0.4% of a typical barrier), and by at most 3.", "separate_reactants": {"about": "The zero of every level is the cluster alone at 1 mol/L, and the etchant together with its waters at 1 mol/L, each in the continuum.", "cluster": {"centre": "Si2", "centre's_charge": 1.71, "centre's_neighbours": [{"atoms": "Si2–Si5", "group": "Si(Ge)(Ge)(Ge), which leaves", "length_ang": 2.312, "bond_order": 0.93, "charge": -0.16}, {"atoms": "Si2–F1", "group": "F", "length_ang": 1.608, "bond_order": 0.64, "charge": -0.58, "hydrogen_bonds_accepted": 0, "angle_from_the_leaving_atom": 114}, {"atoms": "Si2–F3", "group": "F", "length_ang": 1.608, "bond_order": 0.65, "charge": -0.58, "hydrogen_bonds_accepted": 0, "angle_from_the_leaving_atom": 114}, {"atoms": "Si2–F4", "group": "F", "length_ang": 1.608, "bond_order": 0.65, "charge": -0.58, "hydrogen_bonds_accepted": 0, "angle_from_the_leaving_atom": 114}], "highest_filled_eV": -9.735, "lowest_empty_eV": 0.892, "imaginary_modes_counted_as_real_per_cm": ["30i"]}, "etchant_with_its_waters": {"molecules": "C₂H₄O₃ + 3 H₂O", "highest_filled_eV": -11.032}}, "mechanism": "oxidation in several steps", "lowest_path_found": [{"point": "the reactants' complex", "molecules": "Ge₃Si₂H₉F₃ + C₂H₄O₃ + 3 H₂O", "free_energy_at_25_C_kJ_per_mol": {"ωB97M-V": 26.6, "PBE0-D3(BJ)": 33.9, "r²SCAN-D4": 28.8, "LC-ωPBE-D3(BJ)": 29.9, "ωB97M-V in C-PCM": 32.7}, "energy_without_thermal_terms_by_ωB97M-V_kJ_per_mol": -34.7, "centre": "Si2", "centre's_charge": 1.69, "centre's_neighbours": [{"atoms": "Si2–Si5", "group": "Si(Ge)(Ge)(Ge), which leaves", "length_ang": 2.318, "bond_order": 0.93, "charge": -0.14}, {"atoms": "Si2–F1", "group": "F", "length_ang": 1.607, "bond_order": 0.64, "charge": -0.57, "hydrogen_bonds_accepted": 0, "angle_from_the_leaving_atom": 118}, {"atoms": "Si2–F3", "group": "F", "length_ang": 1.618, "bond_order": 0.63, "charge": -0.58, "hydrogen_bonds_accepted": 0, "angle_from_the_leaving_atom": 110}, {"atoms": "Si2–F4", "group": "F", "length_ang": 1.607, "bond_order": 0.64, "charge": -0.57, "hydrogen_bonds_accepted": 0, "angle_from_the_leaving_atom": 117}]}, {"point": "saddle 1", "what": "Between the two ends of its descents, Si2–O9 forms and H26 moves from O9 to O14.", "unstable_mode_per_cm": "320i", "that_mode_mostly_changes": ["O14–H26", "O9–H26"], "free_energy_at_25_C_kJ_per_mol": {"ωB97M-V": 38.4, "PBE0-D3(BJ)": 41.8, "r²SCAN-D4": 33.2, "LC-ωPBE-D3(BJ)": 37.6, "ωB97M-V in C-PCM": 45.8}, "energy_without_thermal_terms_by_ωB97M-V_kJ_per_mol": -20.5, "centre": "Si2", "centre's_charge": 1.67, "centre's_neighbours": [{"atoms": "Si2–Si5", "group": "Si(Ge)(Ge)(Ge), which leaves", "length_ang": 2.332, "bond_order": 0.9, "charge": -0.14}, {"atoms": "Si2–F1", "group": "F", "length_ang": 1.661, "bond_order": 0.56, "charge": -0.61, "hydrogen_bonds_accepted": 0, "angle_from_the_leaving_atom": 99}, {"atoms": "Si2–F3", "group": "F", "length_ang": 1.626, "bond_order": 0.61, "charge": -0.58, "hydrogen_bonds_accepted": 0, "angle_from_the_leaving_atom": 123}, {"atoms": "Si2–F4", "group": "F", "length_ang": 1.623, "bond_order": 0.62, "charge": -0.59, "hydrogen_bonds_accepted": 0, "angle_from_the_leaving_atom": 120}, {"atoms": "Si2–O9", "group": "OH(O)", "length_ang": 2.096, "bond_order": 0.28, "charge": -0.4, "hydrogen_bonds_accepted": 0, "angle_from_the_leaving_atom": 90}], "other_changing_bonds": [{"atoms": "O9–H26", "length_ang": 1.159, "bond_order": 0.46}, {"atoms": "O14–H26", "length_ang": 1.258, "bond_order": 0.37}]}, {"point": "intermediate 1", "what": "an adduct", "molecules": "Ge₃Si₂C₂H₁₂O₃F₃⁻ + H₃O⁺ + 2 H₂O", "free_energy_at_25_C_kJ_per_mol": {"ωB97M-V": 30.2, "PBE0-D3(BJ)": 31.1, "r²SCAN-D4": 19.8, "LC-ωPBE-D3(BJ)": 31.5, "ωB97M-V in C-PCM": 52.5}, "energy_without_thermal_terms_by_ωB97M-V_kJ_per_mol": -39.7, "centre": "Si2", "centre's_charge": 1.68, "centre's_neighbours": [{"atoms": "Si2–Si5", "group": "Si(Ge)(Ge)(Ge), which leaves", "length_ang": 2.358, "bond_order": 0.84, "charge": -0.14}, {"atoms": "Si2–F1", "group": "F", "length_ang": 1.636, "bond_order": 0.6, "charge": -0.59, "hydrogen_bonds_accepted": 0, "angle_from_the_leaving_atom": 125}, {"atoms": "Si2–F3", "group": "F", "length_ang": 1.69, "bond_order": 0.52, "charge": -0.63, "hydrogen_bonds_accepted": 0, "angle_from_the_leaving_atom": 91}, {"atoms": "Si2–F4", "group": "F", "length_ang": 1.654, "bond_order": 0.57, "charge": -0.58, "hydrogen_bonds_accepted": 1, "angle_from_the_leaving_atom": 126}, {"atoms": "Si2–O9", "group": "O(O)", "length_ang": 1.82, "bond_order": 0.49, "charge": -0.51, "hydrogen_bonds_accepted": 1, "angle_from_the_leaving_atom": 85}]}, {"point": "saddle 2", "what": "Between the two ends of its descents, Si5–O9 forms, Si2–Si5 breaks, O9–O10 breaks and H30 moves from O14 to O13.", "unstable_mode_per_cm": "420i", "that_mode_mostly_changes": ["O9–O10", "Si5–O9"], "free_energy_at_25_C_kJ_per_mol": {"ωB97M-V": 48.1, "PBE0-D3(BJ)": 39.7, "r²SCAN-D4": 8.3, "LC-ωPBE-D3(BJ)": 63.8, "ωB97M-V in C-PCM": 53.8}, "energy_without_thermal_terms_by_ωB97M-V_kJ_per_mol": -12.6, "centre": "Si2", "centre's_charge": 1.75, "centre's_neighbours": [{"atoms": "Si2–Si5", "group": "Si(Ge)(Ge)(Ge), which leaves", "length_ang": 2.419, "bond_order": 0.69, "charge": -0.08}, {"atoms": "Si2–F1", "group": "F", "length_ang": 1.632, "bond_order": 0.6, "charge": -0.6, "hydrogen_bonds_accepted": 0, "angle_from_the_leaving_atom": 122}, {"atoms": "Si2–F3", "group": "F", "length_ang": 1.648, "bond_order": 0.58, "charge": -0.58, "hydrogen_bonds_accepted": 1, "angle_from_the_leaving_atom": 133}, {"atoms": "Si2–F4", "group": "F", "length_ang": 1.674, "bond_order": 0.53, "charge": -0.62, "hydrogen_bonds_accepted": 0, "angle_from_the_leaving_atom": 89}, {"atoms": "Si2–O9", "group": "O(O)", "length_ang": 1.715, "bond_order": 0.62, "charge": -0.56, "hydrogen_bonds_accepted": 0, "angle_from_the_leaving_atom": 74}], "other_changing_bonds": [{"atoms": "Si5–O9", "length_ang": 2.563, "bond_order": 0.15}, {"atoms": "O9–O10", "length_ang": 1.624, "bond_order": 0.74}, {"atoms": "O13–H30", "length_ang": 1.565, "bond_order": 0.16}], "other_imaginary_modes_counted_as_real_per_cm": ["44i"]}, {"point": "the products' complex", "molecules": "Ge₃Si₂H₁₀O₂F₃⁻ + C₂H₄O₂ + H₃O⁺ + H₂O", "free_energy_at_25_C_kJ_per_mol": {"ωB97M-V": -491.3, "PBE0-D3(BJ)": -466.9, "r²SCAN-D4": -483.1, "LC-ωPBE-D3(BJ)": -485.9, "ωB97M-V in C-PCM": -480.7}, "energy_without_thermal_terms_by_ωB97M-V_kJ_per_mol": -567.3, "centre": "Si2", "centre's_charge": 1.99, "centre's_neighbours": [{"atoms": "Si2–Si5", "group": "Si(Ge)(Ge)(Ge)(O), which leaves", "length_ang": 3.096, "bond_order": 0, "charge": 0.6}, {"atoms": "Si2–F1", "group": "F", "length_ang": 1.635, "bond_order": 0.6, "charge": -0.59, "hydrogen_bonds_accepted": 0}, {"atoms": "Si2–F3", "group": "F", "length_ang": 1.693, "bond_order": 0.52, "charge": -0.64, "hydrogen_bonds_accepted": 0}, {"atoms": "Si2–F4", "group": "F", "length_ang": 1.726, "bond_order": 0.47, "charge": -0.61, "hydrogen_bonds_accepted": 1}, {"atoms": "Si2–O9", "group": "O(Si)", "length_ang": 1.674, "bond_order": 0.64, "charge": -0.98, "hydrogen_bonds_accepted": 1}, {"atoms": "Si2–O15", "group": "OH", "length_ang": 1.669, "bond_order": 0.71, "charge": -0.88, "hydrogen_bonds_accepted": 1}]}], "barrier": {"at_25_C_kJ_per_mol": {"ωB97M-V": 48.1, "PBE0-D3(BJ)": 41.8, "r²SCAN-D4": 33.2, "LC-ωPBE-D3(BJ)": 63.8, "ωB97M-V in C-PCM": 53.8}, "range_over_the_methods_kJ_per_mol": 30.6, "that_range_as_percent_of_ωB97M-V's_barrier": 64, "by_ωB97M-V_it_runs": "from the separate reactants to saddle 2", "its_parts_by_ωB97M-V_kJ_per_mol": {"energy_in_a_vacuum": 27.6, "the_continuum": -40.2, "zero_point_energy": 1.9, "thermal_enthalpy": 0.0, "minus_T_times_entropy": 58.7}, "the_same_rise_by_the_structures'_B3LYP-D4_kJ_per_mol": 33.4}, "rates": [{"celsius": 25, "barrier_by_ωB97M-V_kJ_per_mol": 48.1, "log10_of_the_rate_per_second_with_1_mol_per_L_of_etchant": {"ωB97M-V": 4.4, "PBE0-D3(BJ)": 5.5, "r²SCAN-D4": 7.0, "LC-ωPBE-D3(BJ)": 1.6, "ωB97M-V in C-PCM": 3.4}, "log10_of_the_dilute_rate_constant_from_the_separate_reactants_by_ωB97M-V_L_per_mol_s": 4.4}, {"celsius": 80, "barrier_by_ωB97M-V_kJ_per_mol": 59.2, "log10_of_the_rate_per_second_with_1_mol_per_L_of_etchant": {"ωB97M-V": 4.1, "PBE0-D3(BJ)": 5.0, "r²SCAN-D4": 6.3, "LC-ωPBE-D3(BJ)": 1.8, "ωB97M-V in C-PCM": 3.3}}], "another_path": {"mechanism": "oxidation in several steps", "points": ["the reactants' complex", "saddle 1", "intermediate 1", {"point": "saddle 3", "what": "Between the two ends of its descents, Si2–O13 forms.", "unstable_mode_per_cm": "59i", "that_mode_mostly_changes": ["Si2–O13"], "free_energy_at_25_C_kJ_per_mol": {"ωB97M-V": 49.9, "PBE0-D3(BJ)": 55.4, "r²SCAN-D4": 45.7, "LC-ωPBE-D3(BJ)": 51.3, "ωB97M-V in C-PCM": 64.1}, "energy_without_thermal_terms_by_ωB97M-V_kJ_per_mol": -18.8, "centre": "Si2", "centre's_charge": 1.66, "centre's_neighbours": [{"atoms": "Si2–Si5", "group": "Si(Ge)(Ge)(Ge), which leaves", "length_ang": 2.36, "bond_order": 0.85, "charge": -0.1}, {"atoms": "Si2–F1", "group": "F", "length_ang": 1.651, "bond_order": 0.58, "charge": -0.6, "hydrogen_bonds_accepted": 0, "angle_from_the_leaving_atom": 151}, {"atoms": "Si2–F3", "group": "F", "length_ang": 1.69, "bond_order": 0.53, "charge": -0.63, "hydrogen_bonds_accepted": 0, "angle_from_the_leaving_atom": 91}, {"atoms": "Si2–F4", "group": "F", "length_ang": 1.657, "bond_order": 0.55, "charge": -0.59, "hydrogen_bonds_accepted": 1, "angle_from_the_leaving_atom": 107}, {"atoms": "Si2–O9", "group": "O(O)", "length_ang": 1.869, "bond_order": 0.45, "charge": -0.5, "hydrogen_bonds_accepted": 1, "angle_from_the_leaving_atom": 89}, {"atoms": "Si2–O13", "group": "O(C)", "length_ang": 2.604, "bond_order": 0.1, "charge": -0.55, "hydrogen_bonds_accepted": 0, "angle_from_the_leaving_atom": 78}], "other_imaginary_modes_counted_as_real_per_cm": ["14i"]}, {"point": "intermediate 2", "what": "an adduct", "molecules": "Ge₃Si₂C₂H₁₂O₃F₃⁻ + H₃O⁺ + 2 H₂O", "free_energy_at_25_C_kJ_per_mol": {"ωB97M-V": 26.4, "PBE0-D3(BJ)": 29.2, "r²SCAN-D4": 15.8, "LC-ωPBE-D3(BJ)": 27.1, "ωB97M-V in C-PCM": 43.9}, "energy_without_thermal_terms_by_ωB97M-V_kJ_per_mol": -46.8, "centre": "Si2", "centre's_charge": 1.64, "centre's_neighbours": [{"atoms": "Si2–Si5", "group": "Si(Ge)(Ge)(Ge), which leaves", "length_ang": 2.377, "bond_order": 0.79, "charge": -0.13}, {"atoms": "Si2–F1", "group": "F", "length_ang": 1.702, "bond_order": 0.5, "charge": -0.65, "hydrogen_bonds_accepted": 0, "angle_from_the_leaving_atom": 93}, {"atoms": "Si2–F3", "group": "F", "length_ang": 1.673, "bond_order": 0.53, "charge": -0.63, "hydrogen_bonds_accepted": 0, "angle_from_the_leaving_atom": 101}, {"atoms": "Si2–F4", "group": "F", "length_ang": 1.731, "bond_order": 0.47, "charge": -0.61, "hydrogen_bonds_accepted": 1, "angle_from_the_leaving_atom": 96}, {"atoms": "Si2–O9", "group": "O(O)", "length_ang": 1.862, "bond_order": 0.47, "charge": -0.47, "hydrogen_bonds_accepted": 1, "angle_from_the_leaving_atom": 90}, {"atoms": "Si2–O13", "group": "O(C)", "length_ang": 1.926, "bond_order": 0.37, "charge": -0.52, "hydrogen_bonds_accepted": 0, "angle_from_the_leaving_atom": 170}]}, {"point": "saddle 4", "what": "Between the two ends of its descents, Si5–O9 forms, Si2–Si5 breaks and O9–O10 breaks.", "unstable_mode_per_cm": "482i", "that_mode_mostly_changes": ["O9–O10", "Si5–O9"], "free_energy_at_25_C_kJ_per_mol": {"ωB97M-V": 49.0, "PBE0-D3(BJ)": 43.2, "r²SCAN-D4": 9.4, "LC-ωPBE-D3(BJ)": 61.8, "ωB97M-V in C-PCM": 64.4}, "energy_without_thermal_terms_by_ωB97M-V_kJ_per_mol": -21.2, "centre": "Si2", "centre's_charge": 1.7, "centre's_neighbours": [{"atoms": "Si2–Si5", "group": "Si(Ge)(Ge)(Ge), which leaves", "length_ang": 2.428, "bond_order": 0.67, "charge": -0.12}, {"atoms": "Si2–F1", "group": "F", "length_ang": 1.702, "bond_order": 0.5, "charge": -0.65, "hydrogen_bonds_accepted": 0, "angle_from_the_leaving_atom": 93}, {"atoms": "Si2–F3", "group": "F", "length_ang": 1.667, "bond_order": 0.54, "charge": -0.62, "hydrogen_bonds_accepted": 0, "angle_from_the_leaving_atom": 102}, {"atoms": "Si2–F4", "group": "F", "length_ang": 1.736, "bond_order": 0.46, "charge": -0.61, "hydrogen_bonds_accepted": 1, "angle_from_the_leaving_atom": 94}, {"atoms": "Si2–O9", "group": "O(O)", "length_ang": 1.773, "bond_order": 0.53, "charge": -0.49, "hydrogen_bonds_accepted": 1, "angle_from_the_leaving_atom": 79}, {"atoms": "Si2–O13", "group": "O(C)", "length_ang": 1.871, "bond_order": 0.41, "charge": -0.54, "hydrogen_bonds_accepted": 0, "angle_from_the_leaving_atom": 164}], "other_changing_bonds": [{"atoms": "Si5–O9", "length_ang": 2.731, "bond_order": 0.12}, {"atoms": "O9–O10", "length_ang": 1.619, "bond_order": 0.77}]}, "the products' complex"], "barrier_at_25_C_kJ_per_mol": {"ωB97M-V": 49.9, "PBE0-D3(BJ)": 55.4, "r²SCAN-D4": 45.7, "LC-ωPBE-D3(BJ)": 61.8, "ωB97M-V in C-PCM": 64.4}}, "net_reaction": {"about": "That bond's reaction with the neutral reagent, between separate molecules in the continuum with no explicit water, each at 1 mol/L but for water, which is pure. The path's own products may differ from these, as by taking up water. Against eight measured equilibria, ωB97M-V's net reactions are 28 kJ/mol (109%) too favourable for the four in which HF replaces a borate's OH, and 6 (47%) off on average for the rest.", "smiles": "CC(=O)OO + F[Si](F)(F)[Si]([GeH3])([GeH3])[GeH3] >> CC(=O)O + F[Si](F)(F)O[Si]([GeH3])([GeH3])[GeH3]", "free_energy_at_25_C_kJ_per_mol": {"ωB97M-V": -502.7, "PBE0-D3(BJ)": -477.2, "r²SCAN-D4": -485.6, "LC-ωPBE-D3(BJ)": -494.0, "CCSD(T)": -513.9, "ωB97M-V in C-PCM": -505.5}, "energy_without_thermal_terms_by_ωB97M-V_kJ_per_mol": -508.9}, "starts_in_the_search": 7923, "series": ["SiF₃ bound to a larger piece of Si or SiGe, in which what changes is the group that leaves", "SiF₃–Si(GeH₃)₃ with each etchant"], "structures_ang": {"the separate cluster": ["F 2.687 0.136 1.768", "Si 1.665 1.084 0.967", "F 1.208 2.179 2.052", "F 2.599 1.904 -0.053", "Si -0.078 -0.048 -0.044", "Ge 0.930 -1.687 -1.472", "Ge -1.331 1.587 -1.268", "Ge -1.358 -1.043 1.720", "H 1.826 -0.998 -2.518", "H -0.186 -2.466 -2.192", "H 1.777 -2.665 -0.636", "H -2.502 0.881 -1.976", "H -0.432 2.263 -2.320", "H -1.886 2.654 -0.306", "H -2.540 -1.808 1.096", "H -0.482 -2.025 2.521", "H -1.898 0.049 2.662"], "the reactants' complex": ["F 1.211 -1.426 1.735", "Si 1.978 -0.245 0.960", "F 3.502 -0.446 1.463", "F 1.559 1.119 1.699", "Si 1.887 -0.250 -1.356", "Ge 0.414 -1.995 -2.078", "Ge 4.121 -0.686 -2.101", "Ge 1.196 1.941 -2.061", "O -0.766 -0.082 0.471", "O -1.500 0.762 -0.411", "C -1.971 1.867 0.206", "C -2.627 2.778 -0.785", "O -1.845 2.077 1.395", "O -2.163 -2.233 0.707", "O -1.164 0.459 3.613", "O -1.881 -2.177 3.387", "H 0.299 -3.090 -1.000", "H -0.986 -1.437 -2.384", "H 0.988 -2.627 -3.363", "H 4.154 -0.670 -3.643", "H 4.602 -2.067 -1.612", "H 5.091 0.391 -1.575", "H 0.022 1.830 -3.050", "H 2.378 2.633 -2.770", "H 0.769 2.802 -0.860", "H -1.340 -0.928 0.504", "H -2.846 2.266 -1.730", "H -1.934 3.612 -0.980", "H -3.545 3.186 -0.340", "H -1.642 -2.965 0.339", "H -1.638 -1.223 3.502", "H -1.326 0.928 2.766", "H -0.207 0.523 3.751", "H -2.690 -2.300 3.906", "H -2.104 -2.328 1.695"], "saddle 1": ["F 3.206 0.045 1.310", "Si 1.595 0.003 0.908", "F 1.265 -1.282 1.847", "F 1.244 1.421 1.614", "Si 1.813 -0.128 -1.410", "Ge 0.419 -1.849 -2.309", "Ge 4.104 -0.589 -1.912", "Ge 1.220 1.994 -2.362", "O -0.488 -0.130 0.721", "O -1.048 0.799 -0.197", "C -1.819 1.734 0.413", "C -2.308 2.733 -0.588", "O -2.044 1.740 1.603", "O -1.788 -2.160 0.602", "O -1.289 0.057 3.739", "O -2.033 -2.492 3.178", "H 0.446 -3.106 -1.413", "H -1.041 -1.374 -2.437", "H 0.927 -2.245 -3.711", "H 4.287 -0.757 -3.436", "H 4.581 -1.886 -1.225", "H 5.012 0.568 -1.445", "H -0.142 1.909 -3.077", "H 2.283 2.418 -3.398", "H 1.141 3.088 -1.280", "H -1.094 -1.112 0.607", "H -2.283 2.333 -1.609", "H -1.640 3.609 -0.537", "H -3.323 3.048 -0.312", "H -1.271 -2.884 0.210", "H -1.811 -1.564 3.458", "H -1.480 0.591 2.937", "H -1.776 0.496 4.453", "H -2.941 -2.645 3.481", "H -1.924 -2.386 1.579"], "intermediate 1": ["F 1.463 -1.968 1.932", "Si 1.399 -1.143 0.521", "F 3.080 -1.190 0.344", "F 1.218 -2.218 -0.722", "Si 1.398 1.206 0.315", "Ge -0.512 2.307 1.238", "Ge 1.724 1.764 -1.990", "Ge 3.312 2.027 1.496", "O -0.406 -0.974 0.667", "O -1.101 -2.232 0.910", "C -1.746 -2.241 2.097", "C -2.411 -3.569 2.316", "O -1.758 -1.303 2.865", "O -1.845 -0.388 -1.457", "O -0.313 -1.693 -3.027", "O -2.125 2.041 -2.242", "H -0.407 3.832 1.006", "H -1.853 1.829 0.649", "H -0.558 2.070 2.764", "H 3.111 1.273 -2.460", "H 0.662 1.125 -2.908", "H 1.666 3.294 -2.188", "H 3.259 3.567 1.612", "H 4.622 1.649 0.772", "H 3.373 1.449 2.927", "H -1.921 0.597 -1.735", "H -1.841 -4.106 3.091", "H -2.438 -4.175 1.402", "H -3.428 -3.396 2.694", "H -1.325 -0.467 -0.599", "H 0.166 -1.078 -3.607", "H 0.348 -1.979 -2.366", "H -1.270 -0.885 -2.157", "H -2.227 2.632 -1.477", "H -1.315 2.346 -2.684"], "saddle 2": ["F -3.152 -1.624 -0.630", "Si -1.539 -1.458 -0.449", "F -1.178 -2.192 0.982", "F -1.165 -2.838 -1.319", "Si -0.215 -0.155 -1.998", "Ge 1.966 -1.149 -2.128", "Ge -1.329 -0.503 -4.094", "Ge -0.003 2.201 -1.696", "O -1.526 0.136 0.185", "O -2.425 0.390 1.513", "C -1.710 0.846 2.511", "C -2.552 1.197 3.710", "O -0.487 0.997 2.501", "O 1.421 0.073 1.039", "O 1.555 -2.407 1.690", "O 3.543 1.464 1.461", "H 3.050 -0.171 -1.626", "H 2.060 -2.439 -1.286", "H 2.310 -1.520 -3.589", "H -2.790 -0.002 -4.038", "H -1.354 -1.998 -4.479", "H -0.611 0.268 -5.225", "H 0.730 2.553 -0.386", "H 0.794 2.832 -2.863", "H -1.392 2.875 -1.664", "H 0.615 -2.627 1.552", "H -2.103 0.734 4.600", "H -2.517 2.291 3.836", "H -3.594 0.875 3.594", "H 0.621 0.446 1.542", "H 1.552 -0.904 1.317", "H 2.028 -2.894 0.994", "H 3.566 2.221 0.853", "H 3.580 1.855 2.349", "H 2.254 0.624 1.243"], "the products' complex": ["F 1.088 2.259 -2.126", "Si -0.119 1.163 -2.008", "F -1.246 2.424 -1.915", "F 1.064 -0.086 -2.146", "Si -0.986 1.325 0.960", "Ge -3.364 1.600 0.959", "Ge -0.322 -0.190 2.693", "Ge 0.133 3.416 1.298", "O -0.500 0.598 -0.479", "O 2.650 -0.811 -0.181", "C 2.537 -1.961 0.451", "C 3.638 -2.226 1.428", "O 1.600 -2.742 0.264", "O -1.095 -2.251 -3.096", "O -0.872 0.495 -3.339", "O -0.713 -2.052 -0.596", "H -3.811 2.762 0.046", "H -4.046 0.307 0.462", "H -3.867 1.890 2.389", "H -0.747 0.374 4.065", "H -0.977 -1.575 2.518", "H 1.209 -0.378 2.701", "H -0.335 4.502 0.309", "H 1.661 3.251 1.154", "H -0.168 3.905 2.730", "H 1.939 -0.650 -0.856", "H 3.571 -3.249 1.815", "H 3.539 -1.509 2.260", "H 4.615 -2.051 0.954", "H -1.679 0.955 -3.616", "H -0.875 -2.235 -1.606", "H -1.068 -1.291 -3.330", "H -0.689 -1.053 -0.499", "H 0.225 -2.362 -0.335", "H -1.987 -2.554 -3.328"], "saddle 3": ["F 1.189 -2.951 0.851", "Si 1.320 -1.432 0.217", "F 2.953 -1.419 0.652", "F 1.580 -1.760 -1.386", "Si 1.210 0.917 0.423", "Ge -0.875 1.827 1.159", "Ge 1.770 1.885 -1.694", "Ge 2.870 1.687 1.961", "O -0.527 -1.474 -0.067", "O -1.384 -2.072 0.911", "C -1.030 -1.783 2.174", "C -2.012 -2.327 3.161", "O -0.014 -1.164 2.438", "O -1.815 -0.677 -2.155", "O 0.108 -1.283 -3.729", "O -2.228 1.856 -2.278", "H -1.115 3.231 0.554", "H -2.087 0.950 0.785", "H -0.884 1.992 2.696", "H 3.114 1.333 -2.222", "H 0.703 1.591 -2.772", "H 1.907 3.423 -1.596", "H 2.720 3.200 2.246", "H 4.303 1.459 1.428", "H 2.757 0.953 3.317", "H -1.968 0.336 -2.166", "H -1.476 -2.994 3.853", "H -2.832 -2.866 2.673", "H -2.412 -1.481 3.742", "H -1.393 -0.944 -1.272", "H 0.761 -1.518 -3.040", "H -0.039 -2.099 -4.233", "H -1.103 -0.907 -2.861", "H -2.698 2.190 -1.497", "H -1.373 2.318 -2.271"], "intermediate 2": ["F 2.143 1.645 0.888", "Si 0.750 0.773 1.329", "F 1.438 0.394 2.806", "F -0.752 0.123 1.896", "Si 1.369 -1.137 0.056", "Ge 1.958 -0.630 -2.207", "Ge -0.166 -2.970 0.086", "Ge 3.375 -2.018 1.023", "O -0.124 1.466 -0.162", "O -0.712 2.778 0.065", "C -0.514 3.167 1.301", "C -1.073 4.490 1.664", "O 0.115 2.429 2.079", "O -3.068 -0.653 0.765", "O -2.185 0.395 -1.374", "O -1.688 -1.320 -3.223", "H 2.248 -1.909 -3.028", "H 0.859 0.154 -2.959", "H 3.237 0.238 -2.253", "H 0.472 -4.239 -0.528", "H -1.476 -2.708 -0.689", "H -0.570 -3.323 1.537", "H 4.468 -0.931 1.149", "H 3.121 -2.579 2.442", "H 3.973 -3.171 0.182", "H -2.625 -0.086 -0.570", "H -1.768 4.349 2.506", "H -0.247 5.131 2.007", "H -1.589 4.951 0.814", "H -3.086 -1.622 0.701", "H -1.331 0.776 -0.997", "H -1.959 -0.294 -2.099", "H -2.255 -0.446 1.280", "H -0.877 -1.059 -3.691", "H -1.464 -2.165 -2.798"], "saddle 4": ["F 2.206 1.557 1.175", "Si 0.745 0.722 1.434", "F 1.313 0.223 2.920", "F -0.774 -0.006 1.851", "Si 1.408 -1.121 -0.001", "Ge 1.974 -0.560 -2.252", "Ge -0.146 -2.934 0.071", "Ge 3.446 -1.939 0.968", "O 0.108 1.278 -0.124", "O -0.598 2.727 0.026", "C -0.522 3.069 1.268", "C -1.118 4.376 1.651", "O 0.036 2.317 2.107", "O -3.185 -0.208 0.691", "O -1.996 0.425 -1.457", "O -1.741 -1.509 -3.132", "H 2.525 -1.781 -3.024", "H 0.776 -0.008 -3.055", "H 3.072 0.528 -2.266", "H 0.287 -4.096 -0.854", "H -1.574 -2.524 -0.345", "H -0.234 -3.499 1.508", "H 4.517 -0.829 1.043", "H 3.210 -2.466 2.401", "H 4.037 -3.102 0.136", "H -2.570 0.117 -0.653", "H -1.889 4.189 2.414", "H -0.328 4.993 2.108", "H -1.552 4.887 0.785", "H -3.476 -1.134 0.715", "H -1.115 0.681 -1.044", "H -1.862 -0.362 -2.101", "H -2.360 -0.181 1.227", "H -0.855 -1.472 -3.529", "H -1.768 -2.360 -2.664"]}, "run_times": ["search by a learned potential (OrbMol-v2) plus a model of solvation (35 atoms): 729 s on 32 vCPUs (AMD EPYC).", "convergence of saddles, with the descents to their ends, by B3LYP-D4 in C-PCM water, in PySCF, 4 runs (35 atoms): 1,280 to 3,578 s each on 16 vCPUs (AMD EPYC, Intel Xeon).", "relaxation of the lowest candidates by B3LYP-D4 in C-PCM water, in PySCF, 5 runs (35 atoms): 265 to 1,823 s each on 16 vCPUs (AMD EPYC, Intel Xeon).", "vibrations by B3LYP-D4 in C-PCM water, in PySCF, 16 runs (35 atoms): 859 to 1,574 s each on 32 vCPUs (AMD EPYC, Intel Xeon).", "def2-TZVPD single points in PySCF, in four functionals in SMD water, and in ωB97M-V also in C-PCM and a vacuum, 9 runs (35 atoms): 843 to 1,834 s each on 16 vCPUs (AMD EPYC, Intel Xeon).", "search by a learned potential (OrbMol-v2) plus a model of solvation, 3 runs (17 to 18 atoms): 53 to 634 s each on 16 vCPUs (AMD EPYC).", "relaxation of the lowest candidates by B3LYP-D4 in C-PCM water, in PySCF, 2 runs (17 to 18 atoms): 236 to 802 s each on 8 vCPUs (AMD EPYC, Intel Xeon).", "vibrations by B3LYP-D4 in C-PCM water, in PySCF, 3 runs (17 to 18 atoms): 214 to 589 s each on 16 vCPUs (AMD EPYC).", "relaxation of the lowest candidates by B3LYP-D4 in C-PCM water, in PySCF, 3 runs (8 to 18 atoms): 30 to 246 s each on 4 vCPUs (AMD EPYC).", "search by a learned potential (OrbMol-v2) plus a model of solvation, 2 runs (8 to 9 atoms): 22 to 279 s each on 4 vCPUs (AMD EPYC).", "vibrations by B3LYP-D4 in C-PCM water, in PySCF, 2 runs (8 to 9 atoms): 50 to 58 s each on 4 vCPUs (AMD EPYC).", "def2-TZVPD single points in PySCF, in four functionals in SMD water, and in ωB97M-V also in C-PCM and a vacuum, 5 runs (8 to 18 atoms): 44 to 489 s each on 4 vCPUs (AMD EPYC)."]}